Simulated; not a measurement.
{"formula": "SrCd5Cl12", "space_group": "C2/m", "property": "orbital make-up of the electronic states", "method": {"name": "r²SCAN+rVV10, with Löwdin's projections of the states", "program": "our DFT code", "known_error": "In our tests on 61 crystals, our DFT code and VASP agreed within 0.05 eV on a centre and 1 point on a share nine times in ten, but another choice of orbitals often changes a share by 10 to 60% of itself, and typically moves a centre by 0.1 eV, or by 0.3 for an early metal's d and 0.7 for a metal's p."}, "notes": ["Our DFT code projects the states on free atoms' orbitals, made orthogonal by Löwdin's method, and our own script averages over energy, so counts and shares are approximate.", "A shell's centre is the mean energy of the middle 80% of its filled states, over all its element's atoms, and its marks are the means around their 10% and 90% points. Its count includes its share of the bonds, so a formally empty shell has one too.", "In our tests against measurement (in arXiv:1505.05245 and arXiv:2007.11150), r²SCAN put the d states of Zn and Cd 1.6 to 3.2 eV too high.", "Energies are from the valence-band top, and states are counted down to −17 eV. A shell may have gaps between its marks, so its centre is a mean and needn't be a level. Weight in a distant band can pull a mark far out, and the centre too.", "The shares of the highest filled and the lowest empty state are means over any states that are degenerate with them. Those within 0.3 eV can differ, since a flatter band nearby can outweigh that state.", "The empty d shell of Sr is projected on for the shares, and not for the counts.", "The d shell of Sr is wide enough to take in part of the neighbours' states, so its weight in the filled states can be too high.", "The remaining notes are on the crystal's structure and ground state.", "The gap of a halide in r²SCAN+rVV10 is typically 25 to 35% too narrow, by our tests."], "caution": "Some of these results are doubtful; see the notes after them.", "values": {"filled_shells": {"Cd 4d": {"electrons_per_atom": 10.0, "centre_eV": -6.35, "lower_mark_eV": -6.6, "upper_mark_eV": -5.9}, "Cl 3p": {"electrons_per_atom": 5.7, "centre_eV": -1.28, "lower_mark_eV": -3.0, "upper_mark_eV": -0.2}}, "shares_within_0.3_eV_of_the_valence_band_top_percent": {"Cl 3p": 94, "Cd 4d": 5, "the rest": 1}, "shares_within_0.3_eV_of_the_conduction_band_bottom_percent": {"Cl 3p": 17, "Sr 4d": 1, "the rest": 82}, "shares_of_the_highest_filled_state_percent": {"Cl 3p": 95, "Cd 4d": 4, "the rest": 1}, "shares_of_the_lowest_empty_state_percent": {"Cl 3p": 14, "Sr 4d": 1, "the rest": 85}}, "structure": {"cell": {"a": 6.776, "b": 11.736, "c": 11.809, "beta": 101.03}, "sites": [["Sr", "2a", 0, 0, 0], ["Cd", "2d", 0, 0.5, 0.5], ["Cd", "4g", 0, 0.3333, 0], ["Cd", "4h", 0, 0.1665, 0.5], ["Cl", "4i", 0.1249, 0, 0.3779], ["Cl", "4i", 0.3179, 0, 0.8715], ["Cl", "8j", 0.1275, 0.3339, 0.3807], ["Cl", "8j", 0.2232, 0.1804, 0.1287]], "relaxed_in": "r²SCAN+rVV10", "starting_structure": "a calculated one from the Alexandria database"}, "ground_state": {"method": "r²SCAN+rVV10", "program": "our DFT code", "energy_above_hull_meV_per_atom": 31, "magnetic_order": "none"}, "notes_on_the_results": {"notes": ["The rest of the states lies in shells that aren't named, such as most elements' outer s, or in no orbital, as between the atoms. At the conduction-band bottom it is so large that the named shells are a poor description. Most metals' empty p shells aren't projected on, so their neighbours' counts and shares take in part of that weight."]}, "run_times": {"this_property": ["Our DFT code, r²SCAN+rVV10 single point with density of states, 2 runs (18 atoms, 75 k-points, 500-point k-mesh for the density of states): 67 to 96 s each on 16 vCPUs (Intel Xeon).", "Of these, the runs added for the analysis of the shells (methods run: r²SCAN+rVV10) used 18 vCPU-minutes.", "Of these, the runs added for the analysis of the band edges (methods run: r²SCAN+rVV10) used 26 vCPU-minutes.", "A calculation may also rest on runs that weren't added for it."]}}